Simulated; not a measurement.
{"formula": "Li2AgPuBr8", "space_group": "P-1", "property": "relaxed structure and formation energy", "method": {"name": "r²SCAN+rVV10", "program": "dft", "known_error": "On compounds of Pa to Cm in our tests, with or without rVV10, it missed over 50 measured formation enthalpies by 0.07 to 0.08 eV per atom and 147 volumes by 2.2% on average."}, "notes": ["A learned potential took the relaxation's first steps, and DFT finished it. No distortion of lower symmetry was looked for, except any that an order of spins or orbitals brings, so the crystal may be unstable against one.", "The values with spin–orbit coupling rest on a further run, with no atom moved and the spins started along c. All the others leave it out. With Pa to Cm we haven't tested the coupling's effect on the formation energy against measurement, and it can differ much between functionals and between programs.", "The hull is built from a list of measured and predicted phases of these elements, in the same method. Most of those were relaxed by a learned potential and then loosely by DFT, which in a few left the potential's cell as it was.", "In our tests the cohesive energies of 22 transition metals missed by 0.4 eV per atom on average, and a compound carries its elements' errors in proportion.", "In our tests the cohesive energies of Th to Cm missed by up to 1 eV per atom.", "The density takes Pu's mass number as 244.", "A label such as Br1 counts that element's sites, in the structure's order.", "The formation energy is relative to bcc Li, fcc Ag, distorted δ-Pu (not its usual form, antiferromagnetic in r²SCAN+rVV10, unlike the real metal) and solid Br₂.", "Our list of phases has no other structure of this formula, so none was compared.", "A partly filled 5f shell has several states in r²SCAN, and a calculation can end in one that is up to 0.1 eV per atom above the lowest, with another gap and another ranking of the magnetic orders.", "The moments on plutonium are the spins alone, without the orbital moment, which opposes the spin and is usually as large or larger. The real moments on plutonium, and their order, may be quite different, or they may vanish. With five 5f electrons plutonium's real moment is about 1 μB at most, and with six it is zero, so a larger spin here doesn't mean a larger real moment.", "Plutonium has no stable isotope, so this crystal is radioactive.", "Its gap is called direct or indirect in the zone of the magnetic cell, which is twice as large as the crystal's primitive cell and folds its bands. r²SCAN puts the filled 5f levels of plutonium too high and the empty ones too low, so the real gap may be much wider than r²SCAN's, as it was by 1.5 to 2 eV in our tests of three dioxides.", "r²SCAN+rVV10 can choose the wrong magnetic order, or give one to a crystal that really has none."], "values": {"formation_energy_eV_per_atom": -1.27, "energy_above_hull_meV_per_atom": 54, "cohesive_energy_eV_per_atom": 3.1, "band_gap_eV": 0.23, "gap_is_direct": false, "least_direct_gap_eV": 0.29, "density_g_per_cm3": 4.87, "volume_Å3_per_atom": 28.58, "magnetic_order": "antiferromagnetic", "kind_of_order_is_decided_in_this_method": true, "net_moment_μB_per_formula_unit": 0.0, "formation_energy_with_spin_orbit_eV_per_atom": -1.275, "band_gap_with_spin_orbit_eV": 0.23, "dimensions_of_bonding": 3, "is_polar": false, "nearest_neighbours_Å": {"Li–Br": 2.56, "Ag–Br": 2.63, "Pu–Br": 2.74}, "neighbours": {"Li": "5 Br at 2.56 to 2.67 Å [LiBr₅ square pyramid]", "Ag": "6 Br (2 at 2.63, 2 at 2.65 and 2 at 3.07 Å) [AgBr₆ octahedron, uneven bonds, angles 87 to 93°]", "Pu": "6 Br (4 at 2.74 and 2 at 2.80 Å) [PuBr₆ octahedron, angles 85 to 95°]", "Br1": "1 Ag at 2.63 Å and 1 Pu at 2.80 Å", "Br2": "1 Li at 2.62 Å, 1 Pu at 2.74 Å and 1 Ag at 3.07 Å", "Br3": "2 Li at 2.66 and 2.67 Å and 1 Pu at 2.74 Å", "Br4": "2 Li at 2.56 and 2.60 Å and 1 Ag at 2.65 Å"}, "shortest_distances_of_other_pairs_Å": {"Li–Li": 3.95, "Ag–Pu": 3.96}, "lowest_mixture_of_other_formulas": [{"formula": "Li2PuBr6", "space_group": "C2/m", "share_of_atoms": 0.75, "formation_energy_eV_per_atom": -1.662, "structure_is_by_analogy": true}, {"formula": "Ag3Br4", "space_group": "C2/m", "share_of_atoms": 0.194, "formation_energy_eV_per_atom": -0.397, "structure_is_by_analogy": true}, {"formula": "Br2", "share_of_atoms": 0.056}], "energy_above_that_mixture_meV_per_atom": 54}, "structure": {"cell": {"a": 6.448, "b": 6.804, "c": 7.919, "alpha": 88.14, "beta": 88.66, "gamma": 81.02}, "sites": [["Li", "2i", 0.4643, 0.4616, 0.2464], ["Ag", "1a", 0, 0, 0], ["Pu", "1b", 0, 0, 0.5], ["Br", "2i", 0.208, 0.1608, 0.7555], ["Br", "2i", 0.2577, 0.1585, 0.2718], ["Br", "2i", 0.257, 0.6385, 0.5109], ["Br", "2i", 0.2897, 0.6771, 0.0015]], "relaxed_in": "r²SCAN+rVV10", "before_relaxation": {"source": "a calculated one from the Alexandria database", "space_group": "P-1", "cell": {"a": 6.884, "b": 6.988, "c": 8.165, "alpha": 86.48, "beta": 86.35, "gamma": 77.61}, "sites": [["Li", "2i", 0.4495, 0.4436, 0.2449], ["Ag", "1a", 0, 0, 0], ["Pu", "1b", 0, 0, 0.5], ["Br", "2i", 0.1824, 0.1483, 0.7447], ["Br", "2i", 0.2456, 0.1549, 0.2747], ["Br", "2i", 0.2713, 0.6473, 0.5166], ["Br", "2i", 0.3002, 0.6795, 0.0029]]}}, "notes_on_the_results": {"notes": ["Through its 5 Br, Li shares edges with 2 Li, and corners with 3 Ag and 3 Pu. Through its 6 Br, Ag shares edges with 2 Pu, and corners with 6 Li. Through its 6 Br, Pu shares edges with 2 Ag, and corners with 6 Li.", "Spin–orbit coupling changes the gap by at most a third, and on average narrows the direct gaps by under a third of the least one, so the bands are taken not to be inverted by it.", "A run with spin–orbit coupling can settle in several states, so it was started both afresh and from the saved density of a run without the coupling. The start from the density gives the values with the coupling, since it ended 29 meV per Pu atom below the fresh start, which had a gap of 0.23 eV. These starts can't rule out a still lower state. Each run that read the density was on the DFT code, and its time includes a repeat of the run that saved it."]}, "run_times": {"relaxation_and_ground_state": ["The learned potential PET-OMat, first guess at the structure, which DFT may not use (12 atoms): 7 s on 4 vCPUs (AMD EPYC).", "r²SCAN+rVV10 single point, 20 runs (spin-polarised): from 30 s (12 atoms, 60 k-points, light settings) to 6.6 min (24 atoms, 140 k-points) on 16 vCPUs (Intel Xeon), summing to 41 min.", "r²SCAN+rVV10 relaxation, 2 runs (12 atoms, 120 k-points, spin-polarised): 2.4 min (2 steps) and 8.3 min (10 steps) on 16 vCPUs (Intel Xeon).", "r²SCAN+rVV10 single point with band energies, 5 runs (24 atoms, spin-polarised): from 2.0 min (24 k-points, bands at 14 k-points) to 8.9 min (140 k-points, bands at 113 k-points) on 16 vCPUs (Intel Xeon), summing to 28 min.", "r²SCAN+rVV10+SOC single point with band energies, 4 runs (24 atoms, 24 k-points): from 15 min (bands at 14 k-points) to 3.0 h (with a search for the band edges over many further k-points) on 16 vCPUs (Intel Xeon), summing to 6.4 h.", "Together these used 123 vCPU-hours."]}}